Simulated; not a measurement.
{"formula": "TiCr4Al", "space_group": "F-43m", "property": "orbital make-up of the electronic states", "method": {"name": "r²SCAN, with Löwdin's projections of the states", "program": "our DFT code", "known_error": "In our tests on 61 crystals, our DFT code and VASP agreed within 0.05 eV on a centre and 1 point on a share nine times in ten, but another choice of orbitals often changes a share by 10 to 60% of itself, and typically moves a centre by 0.1 eV, or by 0.3 for an early metal's d and 0.7 for a metal's p."}, "notes": ["Our DFT code projects the states on free atoms' orbitals, made orthogonal by Löwdin's method, and our own script averages over energy, so counts and shares are approximate.", "A shell's centre is the mean energy of the middle 80% of its filled states, over all its element's atoms, and its marks are the means around their 10% and 90% points. Its count includes its share of the bonds, so a formally empty shell has one too.", "Energies are from the Fermi level, and states are counted down to −17 eV. A shell may have gaps between its marks, so its centre is a mean and needn't be a level. Weight in a distant band can pull a mark far out, and the centre too.", "Densities of states are of both spins, and are converged to about 5%, except beside narrow peaks and in dips. Those at the Fermi level are averaged over about 0.1 eV, so beside a steep edge they take in its tail.", "The rest of the states lies in shells that aren't named, such as most elements' outer s, or in no orbital, as between the atoms. Most metals' empty p shells aren't projected on, so their neighbours' counts and shares take in part of that weight.", "The remaining notes are on the crystal's structure and ground state.", "r²SCAN puts the magnetic metals Cr, Fe and Co too low in energy beside many of their compounds, so one that has been made can seem unstable, most of all where that element is among its competing phases."], "values": {"filled_shells": {"Ti 3d": {"electrons_per_atom": 2.9, "centre_eV": -1.32, "lower_mark_eV": -3.6, "upper_mark_eV": -0.2}, "Cr 3d": {"electrons_per_atom": 5.2, "centre_eV": -1.78, "lower_mark_eV": -3.6, "upper_mark_eV": -0.4}, "Al 3p": {"electrons_per_atom": 2.4, "centre_eV": -3.01, "lower_mark_eV": -4.9, "upper_mark_eV": -0.9}}, "states_at_the_fermi_level_per_eV_per_atom": 0.79, "mean_states_per_eV_per_atom_in_ranges_from_the_fermi_level": {"−1.5 to 0 eV": 1.37, "−0.3 to 0 eV": 1.32, "0 to 0.3 eV": 0.58, "0 to 1.5 eV": 0.83}, "shares_at_the_fermi_level_percent": {"Cr 3d": 63, "Ti 3d": 23, "Al 3p": 3, "the rest": 11}, "states_at_the_fermi_level_per_eV_per_atom_of_its_element": {"Ti 3d": 1.11, "Cr 3d": 0.75, "Al 3p": 0.13}}, "structure": {"cell": {"a": 6.766}, "sites": [["Ti", "4a", 0, 0, 0], ["Cr", "16e", 0.6242, 0.6242, 0.6242], ["Al", "4c", 0.25, 0.25, 0.25]], "relaxed_in": "r²SCAN", "starting_structure": "a calculated one from the Alexandria database"}, "ground_state": {"method": "r²SCAN", "program": "our DFT code", "energy_above_hull_meV_per_atom": 271, "magnetic_order": "none"}, "notes_on_the_results": {"notes": ["Within 1.5 eV of the Fermi level the density of states, per eV and atom and averaged over about 0.1 eV, is highest (1.78) at −1.20 eV. It stays above half of that from −2.23 to −0.03 eV, which reaches beyond those 1.5 eV. Within 1.5 eV of the Fermi level it is lowest (0.47) at +0.45 eV."]}, "run_times": {"this_property": ["Our DFT code, r²SCAN single point with density of states (6 atoms, 9×9×9 k-mesh, 17×17×17 k-mesh for the density of states): 27 s on 4 vCPUs (AMD EPYC)."]}}